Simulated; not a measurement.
{"material": "amorphous Zr₀.₉La₀.₁O₁.₄₂N₀.₃₅ on monolayer WS₂", "family": "amorphous insulators on monolayer channels", "design": {"channel": "WS2", "host": "Zr", "guest": "La", "share": 0.1, "nitrogen": 0.2}, "what": "one cell of amorphous Zr₀.₉La₀.₁O₁.₄₂N₀.₃₅", "formula": "La4Zr35N14O55", "method": "Quenched from the melt with the learned potential PET-MAD, which also gave the vibrations, and relaxed with its cell in r²SCAN (our DFT code). The gap with vibrations is from one snapshot, so its difference from the gap at rest is noisy. A gap is at Γ. It passes over one filled level for every 20 anions, and up to as many empty ones that are spread over fewer than ten atoms. The optical permittivity is from r²SCAN in VASP.", "check_against_measurements": {"summary": "This method failed its check, against 20 barriers for holes by photoemission on MoS₂ and WS₂ of one or more layers. A change of insulator was 1.31 eV off (root mean square), where 0.5 was allowed and predicting no change gives 1.28. The values were 1.0 eV off, and the worst, one each of TiO₂ and ZnO, 2.5 eV. Three changes of channel on silica were 0.95 eV off, against 0.57. Six conduction edges by internal photoemission were from 0.4 eV too low to 1.4 eV too high. These figures are from before hydrogen was tethered to the anions in the melt. The channel's gap, which the barrier for electrons subtracts, is unchecked, as are the density, the permittivity and the bonds.", "properties": {}}, "caveats": ["By our own rule, a cell is partly crystallised if its cations' strongest Bragg peak is over half a perfect crystal's. Glassy ones have 0.15 to 0.4 of it, and some lie between.", "The hybrid's gaps of these glasses can miss those of real films by about 2 eV either way. Silica's is 9.9 eV against a measured 8.9 (Afanas'ev and Stesmans, 2000)."], "quench_ps": 13.8, "partly_crystallised": false, "density_g_cm3": 5.463, "optical_permittivity_zz": 5.139, "gap_ev": {"r2scan": 3.156, "hse06": 3.999, "dielectric_dependent_pbe0": 4.304, "dielectric_dependent_pbe0_with_vibrations": 4.237}, "cations": {"La": {"anions_around": 7.25, "median_bond_angstrom": 2.517}, "Zr": {"anions_around": 6.229, "median_bond_angstrom": 2.136}}, "largest_force_left_ev_angstrom": 0.03, "structure_from_learned_potential": {"lattice_angstrom": [[11.38, 0.0, 0.0], [0.0, 11.38, 0.0], [0.0, 0.0, 11.38]], "sites_fractional": [["Zr", 0.6009, 0.6751, 0.2593], ["La", 0.0785, 0.8484, 0.6585], ["Zr", 0.8511, 0.0353, 0.4317], ["O", 0.1667, 0.8281, 0.4689], ["Zr", 0.1041, 0.2766, 0.2142], ["O", 0.1852, 0.8407, 0.2327], ["Zr", 0.6405, 0.441, 0.731], ["Zr", 0.1055, 0.1623, 0.633], ["N", 0.3594, 0.3671, 0.5185], ["O", 0.9095, 0.7341, 0.5786], ["O", 0.6492, 0.0999, 0.4272], ["Zr", 0.9271, 0.5622, 0.1465], ["O", 0.9696, 0.3927, 0.1851], ["O", 0.6441, 0.3529, 0.5184], ["O", 0.7206, 0.7202, 0.3844], ["O", 0.4986, 0.0013, 0.1449], ["Zr", 0.8333, 0.2596, 0.1205], ["O", 0.7436, 0.5427, 0.2026], ["La", 0.3524, 0.4517, 0.2491], ["Zr", 0.2044, 0.7159, 0.0562], ["La", 0.5542, 0.9014, 0.4784], ["Zr", 0.608, 0.1369, 0.2561], ["O", 0.7563, 0.545, 0.603], ["N", 0.7059, 0.2862, 0.2472], ["Zr", 0.5219, 0.8389, 0.9936], ["N", 0.1213, 0.8589, 0.9736], ["N", 0.4435, 0.2207, 0.2724], ["Zr", 0.6936, 0.5352, 0.0127], ["Zr", 0.1744, 0.4471, 0.5032], ["O", 0.4271, 0.9343, 0.8766], ["O", 0.9644, 0.1594, 0.1738], ["O", 0.5192, 0.5686, 0.0915], ["N", 0.9141, 0.9385, 0.0445], ["O", 0.6618, 0.9453, 0.9318], ["O", 0.4368, 0.7307, 0.5705], ["Zr", 0.8645, 0.6254, 0.7188], ["O", 0.8267, 0.6651, 0.028], ["Zr", 0.0783, 0.9891, 0.13], ["O", 0.7685, 0.9406, 0.557], ["Zr", 0.3717, 0.8873, 0.2312], ["Zr", 0.3686, 0.3562, 0.6978], ["O", 0.0482, 0.3176, 0.5475], ["N", 0.4794, 0.7839, 0.3226], ["O", 0.855, 0.2017, 0.9466], ["N", 0.9683, 0.4724, 0.7172], ["Zr", 0.2105, 0.2694, 0.929], ["Zr", 0.6531, 0.1891, 0.5943], ["O", 0.9848, 0.2161, 0.765], ["O", 0.8258, 0.4159, 0.0216], ["O", 0.0402, 0.6364, 0.0258], ["O", 0.2076, 0.6035, 0.1971], ["Zr", 0.3394, 0.1472, 0.1376], ["O", 0.262, 0.6244, 0.915], ["O", 0.9177, 0.9333, 0.7952], ["O", 0.9955, 0.9817, 0.3166], ["O", 0.2654, 0.8412, 0.7524], ["O", 0.7524, 0.9903, 0.2747], ["O", 0.2224, 0.4944, 0.6763], ["N", 0.1182, 0.1137, 0.9843], ["O", 0.8505, 0.4626, 0.4149], ["O", 0.3587, 0.9976, 0.3704], ["Zr", 0.8905, 0.3593, 0.8468], ["O", 0.1832, 0.1108, 0.2452], ["O", 0.7921, 0.7592, 0.8169], ["Zr", 0.4369, 0.5608, 0.5063], ["Zr", 0.9421, 0.7838, 0.9418], ["Zr", 0.4275, 0.7839, 0.7359], ["N", 0.2452, 0.3071, 0.1087], ["O", 0.1282, 0.0287, 0.7641], ["O", 0.4842, 0.1143, 0.5686], ["O", 0.51, 0.6997, 0.8763], ["O", 0.9666, 0.6696, 0.282], ["O", 0.3238, 0.4085, 0.8769], ["Zr", 0.1547, 0.9958, 0.4022], ["Zr", 0.9729, 0.0808, 0.8811], ["Zr", 0.4368, 0.5372, 0.9311], ["Zr", 0.8692, 0.6417, 0.436], ["O", 0.0277, 0.6902, 0.7962], ["N", 0.2848, 0.5779, 0.4198], ["O", 0.3785, 0.7744, 0.0782], ["O", 0.6899, 0.0871, 0.7423], ["N", 0.2163, 0.1337, 0.4986], ["N", 0.5345, 0.5258, 0.3552], ["O", 0.8358, 0.1944, 0.5115], ["O", 0.0742, 0.3927, 0.9155], ["O", 0.7683, 0.5238, 0.8387], ["Zr", 0.1243, 0.5323, 0.816], ["Zr", 0.8768, 0.3692, 0.575], ["La", 0.5758, 0.1445, 0.8998], ["Zr", 0.6842, 0.42, 0.3572], ["N", 0.7707, 0.3156, 0.715], ["O", 0.5731, 0.8714, 0.6887], ["O", 0.0155, 0.0212, 0.5398], ["O", 0.6945, 0.1253, 0.0865], ["N", 0.5783, 0.4343, 0.9088], ["O", 0.2756, 0.9849, 0.0863], ["Zr", 0.155, 0.6856, 0.3544], ["Zr", 0.2439, 0.9738, 0.8986], ["O", 0.6477, 0.7954, 0.1177], ["O", 0.4717, 0.5185, 0.6928], ["Zr", 0.7481, 0.9499, 0.1032], ["O", 0.3688, 0.1627, 0.9558], ["Zr", 0.74, 0.9158, 0.7377], ["Zr", 0.3778, 0.184, 0.4498], ["O", 0.0569, 0.5816, 0.4686], ["O", 0.2377, 0.2402, 0.7419], ["O", 0.5325, 0.2813, 0.7256], ["O", 0.1814, 0.3648, 0.3408]]}, "structure_after_r2scan": {"lattice_angstrom": [[11.193, 0.062, 0.078], [0.062, 11.335, -0.077], [0.078, -0.077, 11.56]], "sites_fractional": [["Zr", 0.6046, 0.6808, 0.2621], ["La", 0.0774, 0.8449, 0.6497], ["Zr", 0.8438, 0.0341, 0.4324], ["O", 0.1652, 0.8309, 0.4602], ["Zr", 0.1079, 0.2783, 0.2166], ["O", 0.1876, 0.8421, 0.2264], ["Zr", 0.6362, 0.4474, 0.7347], ["Zr", 0.1017, 0.1608, 0.632], ["N", 0.3591, 0.3728, 0.5204], ["O", 0.9004, 0.7359, 0.5857], ["O", 0.6489, 0.1001, 0.43], ["Zr", 0.9333, 0.5632, 0.1442], ["O", 0.9704, 0.3937, 0.1868], ["O", 0.6501, 0.356, 0.517], ["O", 0.7256, 0.7185, 0.3831], ["O", 0.4999, 0.0096, 0.1557], ["Zr", 0.8361, 0.2611, 0.1192], ["O", 0.7469, 0.5431, 0.2004], ["La", 0.3604, 0.4511, 0.2481], ["Zr", 0.2121, 0.718, 0.0572], ["La", 0.5349, 0.9029, 0.4933], ["Zr", 0.6112, 0.139, 0.2615], ["O", 0.7516, 0.5441, 0.6118], ["N", 0.7185, 0.2837, 0.2561], ["Zr", 0.529, 0.831, 0.9843], ["N", 0.1231, 0.8559, 0.9737], ["N", 0.4433, 0.227, 0.2723], ["Zr", 0.693, 0.5382, 0.0156], ["Zr", 0.1715, 0.4495, 0.5023], ["O", 0.4171, 0.9035, 0.8733], ["O", 0.973, 0.161, 0.1601], ["O", 0.5178, 0.5562, 0.0998], ["N", 0.9136, 0.9417, 0.0392], ["O", 0.6582, 0.9509, 0.9357], ["O", 0.43, 0.7281, 0.5705], ["Zr", 0.8617, 0.6258, 0.7238], ["O", 0.8316, 0.6646, 0.0293], ["Zr", 0.0822, 0.9933, 0.1226], ["O", 0.759, 0.9398, 0.5579], ["Zr", 0.3777, 0.8906, 0.2299], ["Zr", 0.36, 0.3614, 0.6977], ["O", 0.0459, 0.3215, 0.5519], ["N", 0.4812, 0.7905, 0.3281], ["O", 0.8439, 0.2012, 0.9427], ["N", 0.9677, 0.4721, 0.7226], ["Zr", 0.2136, 0.2666, 0.9301], ["Zr", 0.6467, 0.1911, 0.5942], ["O", 0.9788, 0.2136, 0.7634], ["O", 0.8273, 0.4165, 0.0219], ["O", 0.0496, 0.6314, 0.0191], ["O", 0.2119, 0.6025, 0.1927], ["Zr", 0.3482, 0.1454, 0.1323], ["O", 0.2752, 0.6369, 0.9072], ["O", 0.9148, 0.9329, 0.7919], ["O", 0.9924, 0.9917, 0.3143], ["O", 0.2621, 0.8263, 0.742], ["O", 0.7515, 0.9923, 0.2725], ["O", 0.2175, 0.4974, 0.6748], ["N", 0.1226, 0.1086, 0.9726], ["O", 0.8544, 0.4655, 0.4226], ["O", 0.3558, 0.001, 0.3703], ["Zr", 0.8889, 0.3605, 0.8474], ["O", 0.1874, 0.1103, 0.2387], ["O", 0.7903, 0.7601, 0.8246], ["Zr", 0.4371, 0.5597, 0.5039], ["Zr", 0.9427, 0.7823, 0.9401], ["Zr", 0.4216, 0.7497, 0.7417], ["N", 0.2463, 0.3081, 0.1068], ["O", 0.1278, 0.024, 0.7569], ["O", 0.4756, 0.119, 0.565], ["O", 0.5287, 0.6793, 0.8878], ["O", 0.971, 0.6672, 0.2824], ["O", 0.3103, 0.4157, 0.8733], ["Zr", 0.1509, 0.9994, 0.3972], ["Zr", 0.9693, 0.0788, 0.877], ["Zr", 0.435, 0.5291, 0.9423], ["Zr", 0.8745, 0.6432, 0.4405], ["O", 0.028, 0.6901, 0.7953], ["N", 0.2867, 0.5776, 0.4154], ["O", 0.3895, 0.7695, 0.0848], ["O", 0.6763, 0.0838, 0.7369], ["N", 0.2087, 0.1413, 0.4921], ["N", 0.5374, 0.5289, 0.3541], ["O", 0.8344, 0.1928, 0.5175], ["O", 0.071, 0.3883, 0.9156], ["O", 0.7643, 0.5248, 0.8428], ["Zr", 0.1252, 0.5311, 0.8218], ["Zr", 0.8695, 0.3676, 0.5794], ["La", 0.5983, 0.1778, 0.8999], ["Zr", 0.6902, 0.423, 0.3579], ["N", 0.7626, 0.3146, 0.7197], ["O", 0.5728, 0.8442, 0.6989], ["O", 0.0142, 0.0197, 0.5379], ["O", 0.6941, 0.1315, 0.0923], ["N", 0.5774, 0.4221, 0.9131], ["O", 0.2819, 0.9844, 0.0782], ["Zr", 0.1582, 0.6877, 0.3492], ["Zr", 0.2414, 0.9615, 0.8893], ["O", 0.6477, 0.7943, 0.1179], ["O", 0.4645, 0.5329, 0.7005], ["Zr", 0.7452, 0.9532, 0.1023], ["O", 0.3855, 0.1727, 0.9576], ["Zr", 0.7338, 0.9127, 0.7351], ["Zr", 0.372, 0.1905, 0.4455], ["O", 0.06, 0.5919, 0.4711], ["O", 0.2367, 0.2391, 0.741], ["O", 0.5271, 0.2899, 0.7191], ["O", 0.1849, 0.3622, 0.345]]}, "run_times": ["r²SCAN and HSE06 on the channel in our DFT code, 2 runs (3 to 12 atoms): 22 to 28 s each on 16 vCPUs (AMD EPYC, Intel Xeon).", "melt, quench and vibrations of the glass with PET-MAD, 6 runs (108 atoms): 1,938 to 2,370 s each on 4 vCPUs (AMD EPYC).", "r²SCAN relaxation of the glass in our DFT code, 6 runs (108 atoms): 148 to 864 s each on 16 vCPUs (AMD EPYC, Intel Xeon).", "levels of the glass in our DFT code, once with HSE06 and twice with dielectric-dependent PBE0, 6 runs (108 atoms): 274 to 532 s each on 16 vCPUs (AMD EPYC, Intel Xeon).", "melt and quench of the film with PET-MAD, 16 runs (123 atoms): 1,666 to 1,966 s each on 4 vCPUs (AMD EPYC).", "relaxation of the sheet on the film with PET-MAD and D3, 16 runs (159 atoms): 408 to 501 s each on 4 vCPUs (AMD EPYC).", "r²SCAN+rVV10 relaxation of the stack in our DFT code, 16 runs (159 atoms): 70 to 209 s each on 16 vCPUs (AMD EPYC, Intel Xeon)."]}